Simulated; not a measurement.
{"formula": "HfRuP", "space_group": "P-62m", "property": "shifts of the vibrations at Γ with pressure", "method": {"name": "harmonic modes at Γ, from force constants by perturbation theory in r²SCAN, in cells with 2% less and more volume, with the shape and atoms relaxed", "program": "The DFT code, with our own scripts for the modes and their slopes", "known_error": "In our only test on a metal, Sb, the slope was nearly twice the measured one, while in 14 insulators without moments, half of 62 measured slopes, all under 10 cm⁻¹ per GPa, were met within 0.4."}, "notes": ["A Grüneisen parameter is −d ln ν/d ln V, and a slope is that times the frequency over the bulk modulus, both at zero pressure and 0 K.", "In our tests, two codes' Grüneisen parameters differed by up to 0.15 for lines above 170 cm⁻¹, and mostly by up to 0.4 for those from 90 to 150, and none under 90 was compared. For a line near 90 cm⁻¹ that pressure softens fast, they were −5.9 and −4.4.", "In our tests on 20 non-magnetic metals in r²SCAN, 1.5 times the k-points along each axis changed the highest line's Grüneisen parameter by 3% or less in 18, and by 10 and 14% in the other two.", "The k-points can move a metal's low modes far: in our tests a denser mesh raised one by half in one metal, and made a large imaginary one real in another.", "The values leave out spin–orbit coupling."], "caution": "Some of these results are doubtful; see the notes after them.", "structure": {"cell": {"a": 6.396, "c": 3.781}, "sites": [["Hf", "3f", 0.4166, 0, 0], ["Ru", "3g", 0.7536, 0, 0.5], ["P", "1a", 0, 0, 0], ["P", "2d", "1/3", "2/3", 0.5]], "relaxed_in": "r²SCAN", "starting_structure": "a calculated one from the Materials Project"}, "values": {"highest_mode_slope_cm-1_per_GPa": 2.9, "highest_mode_gruneisen_parameter": 1.84, "least_gruneisen_parameter_of_modes_from_50_cm-1": 1.68, "modes": [{"frequency_cm-1": 72, "symmetry": "E″", "allowed_in": "Raman", "gruneisen_parameter": 9.6, "slope_cm-1_per_GPa": 3.0, "kinetic_energy_and_motion": "Ru 100%"}, {"frequency_cm-1": 79, "symmetry": "A2″", "allowed_in": "infrared", "gruneisen_parameter": 5.5, "slope_cm-1_per_GPa": 1.9, "kinetic_energy_and_motion": "Ru 59%, Hf 31%"}, {"frequency_cm-1": 101, "symmetry": "E′", "allowed_in": "Raman and infrared", "gruneisen_parameter": 2.7, "slope_cm-1_per_GPa": 1.1, "kinetic_energy_and_motion": "Hf 86%"}, {"frequency_cm-1": 128, "symmetry": "E″", "allowed_in": "Raman", "gruneisen_parameter": 2.3, "slope_cm-1_per_GPa": 1.3, "kinetic_energy_and_motion": "Hf 100%"}, {"frequency_cm-1": 131, "symmetry": "A2′", "allowed_in": "neither Raman nor infrared", "gruneisen_parameter": 2.9, "slope_cm-1_per_GPa": 1.6, "kinetic_energy_and_motion": "Hf 94%"}, {"frequency_cm-1": 131, "symmetry": "A1′", "allowed_in": "Raman", "gruneisen_parameter": 1.9, "slope_cm-1_per_GPa": 1.1, "kinetic_energy_and_motion": "Hf 100%"}, {"frequency_cm-1": 142, "symmetry": "E′", "allowed_in": "Raman and infrared", "gruneisen_parameter": 2.8, "slope_cm-1_per_GPa": 1.7, "kinetic_energy_and_motion": "Ru 58%, Hf 40%"}, {"frequency_cm-1": 187, "symmetry": "A2′", "allowed_in": "neither Raman nor infrared", "gruneisen_parameter": 1.71, "slope_cm-1_per_GPa": 1.4, "kinetic_energy_and_motion": "Ru 94%"}, {"frequency_cm-1": 215, "symmetry": "E′", "allowed_in": "Raman and infrared", "gruneisen_parameter": 1.68, "slope_cm-1_per_GPa": 1.6, "kinetic_energy_and_motion": "Ru 84%"}, {"frequency_cm-1": 254, "symmetry": "A1′", "allowed_in": "Raman", "gruneisen_parameter": 2.19, "slope_cm-1_per_GPa": 2.4, "kinetic_energy_and_motion": "Ru 100%"}, {"frequency_cm-1": 295, "symmetry": "E′", "allowed_in": "Raman and infrared", "gruneisen_parameter": 2.15, "slope_cm-1_per_GPa": 2.7, "kinetic_energy_and_motion": "P 78%; stretches Ru–P"}, {"frequency_cm-1": 320, "symmetry": "A1″", "allowed_in": "neither Raman nor infrared", "gruneisen_parameter": 1.68, "slope_cm-1_per_GPa": 2.3, "kinetic_energy_and_motion": "P 100%"}, {"frequency_cm-1": 329, "symmetry": "A2″", "allowed_in": "infrared", "gruneisen_parameter": 2.2, "slope_cm-1_per_GPa": 3.1, "kinetic_energy_and_motion": "P 90%; stretches Ru–P"}, {"frequency_cm-1": 349, "symmetry": "E′", "allowed_in": "Raman and infrared", "gruneisen_parameter": 1.98, "slope_cm-1_per_GPa": 3.0, "kinetic_energy_and_motion": "P 89%; stretches Ru–P"}, {"frequency_cm-1": 353, "symmetry": "A2″", "allowed_in": "infrared", "gruneisen_parameter": 2.12, "slope_cm-1_per_GPa": 3.2, "kinetic_energy_and_motion": "P 91%; stretches Ru–P"}, {"frequency_cm-1": 363, "symmetry": "E′", "allowed_in": "Raman and infrared", "gruneisen_parameter": 1.84, "slope_cm-1_per_GPa": 2.9, "kinetic_energy_and_motion": "P 96%; stretches Ru–P"}], "bulk_modulus_GPa": 233, "percent_change_of_axes_for_1_percent_of_volume": {"a": 0.33, "c": 0.34}}, "ground_state": {"method": "r²SCAN", "program": "dft", "energy_above_hull_meV_per_atom": 14, "magnetic_order": "none"}, "notes_on_the_results": {"notes": ["If it's really a metal, free electrons largely hide the infrared lines.", "A separate calculation of its harmonic spectrum, by frozen waves, found no imaginary mode at its own wavevectors.", "The remaining notes are on the crystal's structure and ground state.", "The crystal lies 14 meV per atom above another structure of this formula, one built by analogy with a form of ZrRuP, in space group Pnma."]}, "run_times": {"this_property": ["r²SCAN relaxation in a fixed cell, 5 runs (9 atoms, 832 k-points): from 5 s (2 steps) to 18 s (4 steps) on 16 vCPUs (AMD EPYC), summing to 62 s.", "r²SCAN DFPT Γ-point phonons with their ground state, 3 runs (9 atoms, 832 k-points): 16 to 18 min each on 16 vCPUs (AMD EPYC), summing to 51 min.", "Together these used 14 vCPU-hours."]}}